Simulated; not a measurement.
{"material": "Pmc2₁ AlGaN₂(100) on Fm-3m CoSi₂(110), which rearranged", "what": "A dielectric film's permittivity, and the inverse capacitance of its ideal interface, calculated in r²SCAN+rVV10", "check_against_measurements": "The interface capacitance from this method failed its check against measurements, so it is only an ideal, abrupt interface's and shouldn't be taken for a real device's. On six measured capacitors it did worse than guessing, being about 60 m²/F too low for two of amorphous Al₂O₃, for which sapphire stood in, and from 7 too low to 9 too high for the others. The permittivities were far better than guessing, but also missed the bars that were set beforehand: the static one through a few crystals with soft modes, and the electronic one narrowly.", "cell": {"method": "Both lattices are from r²SCAN+rVV10 in VASP, and the electrode is strained to fit the film. This is the pair's smallest fit, whose faces needn't be those that would grow. The learned potential PET-MAD, with D3's dispersion, relaxed 32 placings and chose the endings and how the two lie. r²SCAN+rVV10 in our DFT code then relaxed the stack to 0.01 eV/Å, within any symmetry that it nearly had, and with the electrode's last 3 Å held where that potential left it. The DFT runs have no spin. It wasn't searched for unstable modes, and nothing tests whether the two would react.", "film": {"bulk_lattice_lengths_A": [3.141, 5.435, 5.088], "atoms": 112, "thickness_between_outer_atoms_A": 20.5, "plane_at_the_interface_before_relaxing": "4 Ga and 4 N"}, "electrode": {"bulk_lattice_lengths_A": [5.308, 5.308, 5.308], "atoms": 54, "thickness_between_outer_atoms_A": 10.3, "plane_at_the_interface_before_relaxing": "3 Co and 6 Si", "strain_in_the_plane": "−3.5% and −4.2%"}, "shortest_distance_across": "1.80 Å, from the electrode's Si to the film's N"}, "warnings": ["The film is one ordered cell that stands in for an alloy, and its face is named on that cell's axes.", "Some of these results are doubtful; see the notes after them."], "definitions": "The permittivity is along the film's normal. For a film of thickness t, 1/C per area is t/(ε ε₀) plus this one interface's inverse capacitance, and a capacitor's other interface adds its own. t counts from where the film would begin if all its atoms had the density of its middle, and each Å by which that plane is moved into the film adds 11.29/ε m²/F. A negative value only means that the film acts thinner than t. The added oxide thickness is the same quantity in Å of SiO₂. The electrode's imperfect screening is included. A small part of that, the Fermi level's rise within its bands, was worked out from its levels outside the program. Here t counts from 0.63 Å above the electrode's highest atom. Our DFT code's own output counts t from the input's dielectric_boundary, midway between the two sides, and lacks that small part, so it prints another value.", "with_relaxed_ions": {"method": "r²SCAN+rVV10, on 5×3 k-points with 0.15 eV of Gaussian smearing. A charged sheet over the film draws in 3×10¹² electrons per cm², and the values come from a straight line through the potential's change in the film. The ions relax in its field, at 0 K, with the film free along its normal and in shear but clamped in its plane. Constant forces cancel those that the first relaxation left.", "program": "Our DFT code (PAW, 500 eV)", "known_error": "The permittivity was a median of 4% from measurements at room temperature, on 39 crystals, but four of the five measured above 30 came out 18 to 110% too high. The inverse capacitance failed its check, and in trials on about 40 stacks a thicker film, a tighter relaxation or an electrode's finer k-mesh moved it by up to 0.8 m²/F, but for one that then fell into another structure.", "errors_from_the_lines_bend_and_any_leak_alone": {"permittivity": 0.04, "inverse_capacitance_m2_per_F": 0.06}, "static_permittivity": 8.76, "inverse_interface_capacitance_m2_per_F": 0.5, "added_oxide_thickness_A": 0.2}, "with_frozen_ions": {"method": "r²SCAN+rVV10, on 5×3 k-points with 0.15 eV of Gaussian smearing. A charged sheet over the film draws in 3×10¹² electrons per cm², and the values come from a straight line through the potential's change in the film. The ions are frozen.", "program": "Our DFT code (PAW, 500 eV)", "known_error": "The permittivity was 5% too high on average, against 36 measured crystals. This inverse capacitance wasn't compared with measurements. A k-mesh twice as fine moved it by up to 0.3 m²/F on ten electrodes. VASP repeated it within 0.5 on five of the six stacks that had a value in both codes.", "errors_from_the_lines_bend_and_any_leak_alone": {"permittivity": 0.02, "inverse_capacitance_m2_per_F": 0.1}, "electronic_permittivity": 4.76, "inverse_interface_capacitance_m2_per_F": 0.3, "added_oxide_thickness_A": 0.1}, "bulk_crystal": {"method": "The dielectric response of the film's bulk crystal in r²SCAN+rVV10, along the film's normal, at 0 K and in a fixed cell", "program": "our DFT code", "known_error": "Against measurements, the electronic value was 5% too high on average (41 crystals). The static one was a median of 5% off (43), but up to 60% too high where a mode is soft, and over three times too high in rutile.", "pressure_at_this_lattice_GPa": -0.4, "static_permittivity": 8.63, "electronic_permittivity": 4.74}, "structure": {"about": "As relaxed above. The first 112 atoms are the film's.", "cell_in_the_plane_A": [[5.088, 0.0], [0.0, 10.87]], "symbols": "Al Al N N Ga Ga N N Al Al N N Ga Ga N N Al Al N N Ga Ga N N Al Al N N Ga Ga N N Al Al N N Ga Ga N N Al Al N N Ga Ga N N Al Al N N Ga Ga N N Al Al N N Ga Ga N N Al Al N N Ga Ga N N Al Al N N Ga Ga N N Al Al N N Ga Ga N N Al Al N N Ga Ga N N Al Al N N Ga Ga N N Al Al N N Ga Ga N N Co Si Si Co Si Si Co Si Si Co Si Si Co Si Si Co Si Si Co Si Si Co Si Si Co Si Si Co Si Si Co Si Si Co Si Si Co Si Si Co Si Si Co Si Si Co Si Si Co Si Si Co Si Si", "positions_A": "2.41 3.42 37.96; 4.95 1.97 37.96; 0.65 3.57 38.17; 3.19 1.81 38.17; -0.03 4.51 36.65; 2.52 0.87 36.65; 3.10 4.47 36.59; 0.56 0.92 36.59; 2.51 3.59 35.00; -0.03 1.79 35.00; 0.62 3.57 35.03; 3.16 1.82 35.03; -0.03 4.49 33.45; 2.51 0.89 33.45; 3.09 4.47 33.45; 0.55 0.92 33.45; 2.51 3.59 31.88; 5.05 1.79 31.88; 0.62 3.56 31.88; 3.16 1.82 31.88; 5.05 4.50 30.31; 2.51 0.89 30.31; 3.09 4.47 30.31; 0.55 0.92 30.31; 2.51 3.59 28.74; 5.05 1.79 28.74; 0.62 3.56 28.74; 3.16 1.82 28.74; 5.05 4.50 27.17; 2.50 0.89 27.17; 3.09 4.47 27.17; 0.55 0.92 27.17; 2.51 3.59 25.61; 5.05 1.79 25.60; 0.61 3.56 25.60; 3.16 1.83 25.60; 5.04 4.50 24.04; 2.50 0.89 24.03; 3.09 4.47 24.04; 0.54 0.91 24.02; 2.50 3.59 22.48; 5.04 1.78 22.45; 0.61 3.55 22.47; 3.15 1.83 22.46; 5.03 4.49 20.91; 2.50 0.89 20.89; 3.08 4.50 20.93; 0.54 0.91 20.87; 2.48 3.61 19.40; 5.04 1.76 19.27; 0.60 3.54 19.34; 3.17 1.88 19.38; -0.01 4.47 17.76; 2.52 1.15 17.73; 3.03 4.48 17.82; 0.58 0.81 17.76; 2.41 8.85 37.96; 4.95 7.40 37.96; 0.65 9.00 38.17; 3.19 7.25 38.17; -0.03 9.94 36.65; 2.52 6.31 36.65; 3.10 9.90 36.59; 0.56 6.35 36.59; 2.51 9.02 35.00; -0.03 7.23 35.00; 0.62 9.00 35.03; 3.16 7.25 35.03; -0.03 9.93 33.45; 2.51 6.32 33.45; 3.09 9.90 33.44; 0.55 6.35 33.44; 2.51 9.03 31.88; 5.05 7.23 31.88; 0.62 8.99 31.88; 3.16 7.26 31.88; 5.05 9.93 30.31; 2.51 6.32 30.31; 3.09 9.90 30.31; 0.55 6.35 30.31; 2.51 9.03 28.74; 5.05 7.23 28.74; 0.62 8.99 28.74; 3.16 7.26 28.74; 5.05 9.93 27.17; 2.50 6.32 27.17; 3.09 9.90 27.17; 0.55 6.35 27.17; 2.51 9.03 25.60; 5.05 7.23 25.60; 0.61 8.99 25.60; 3.16 7.26 25.60; 5.05 9.93 24.03; 2.50 6.33 24.03; 3.09 9.90 24.03; 0.54 6.35 24.02; 2.50 9.04 22.45; 5.05 7.23 22.45; 0.61 8.99 22.46; 3.16 7.27 22.46; 5.04 9.93 20.89; 2.50 6.35 20.89; 3.08 9.91 20.88; 0.54 6.33 20.88; 2.50 9.07 19.28; 5.06 7.20 19.32; 0.62 8.94 19.37; 3.18 7.29 19.32; 5.07 9.69 17.76; 2.56 6.40 17.72; 3.03 10.07 17.79; 0.59 6.35 17.73; 1.64 3.66 6.00; 2.97 1.85 6.04; 0.30 1.85 6.04; 4.18 1.85 8.01; 0.41 3.66 7.90; 2.87 3.66 7.89; 1.66 3.67 9.92; 2.97 1.86 9.88; 0.33 1.88 9.86; 4.22 1.84 11.84; 0.43 3.67 11.86; 2.88 3.66 11.86; 1.76 3.59 14.10; 2.84 1.74 13.51; 0.24 1.78 13.82; 3.51 1.74 15.55; 0.07 3.46 15.59; 2.51 3.54 16.34; 1.64 7.29 6.00; 2.97 5.48 6.04; 0.30 5.48 6.04; 4.18 5.48 8.01; 0.41 7.29 7.90; 2.87 7.29 7.89; 1.64 7.28 9.90; 2.97 5.48 9.92; 0.32 5.46 9.91; 4.19 5.48 11.90; 0.41 7.27 11.84; 2.86 7.31 11.84; 1.57 7.35 14.01; 2.85 5.54 13.65; 0.30 5.41 13.87; 3.86 5.28 15.54; 0.33 6.97 16.02; 3.11 7.43 15.62; 1.64 0.04 6.00; 2.97 9.10 6.04; 0.30 9.10 6.04; 4.18 9.10 8.01; 0.41 0.04 7.90; 2.87 0.04 7.89; 1.65 0.05 9.87; 2.95 9.08 9.86; 0.33 9.09 9.86; 4.18 9.12 11.79; 0.41 0.06 11.73; 2.88 0.02 11.76; 1.66 0.01 14.36; 3.08 9.12 13.79; 0.46 9.19 13.47; 4.86 9.07 15.50; 0.24 0.53 16.01; 3.10 10.31 16.01"}, "notes_on_the_results": {"warnings": ["The electrode's bonds have changed by 0.15 Å rms since it was joined, so it may no longer have the named structure."]}, "run_times": ["structure search with the learned potential PET-MAD and D3 (166 atoms): 500 s on 16 vCPUs (AMD EPYC).", "r²SCAN+rVV10 relaxation of the stack in our DFT code (166 atoms): 282 s on 32 vCPUs (AMD EPYC).", "r²SCAN+rVV10 gating of the stack with frozen ions in our DFT code (166 atoms): 829 s on 16 vCPUs (AMD EPYC).", "r²SCAN+rVV10 gating of the stack with relaxed ions in our DFT code (166 atoms): 1,409 s on 32 vCPUs (AMD EPYC).", "r²SCAN+rVV10 dielectric response of the bulk crystal in our DFT code (8 atoms): 27 s on 16 vCPUs (AMD EPYC)."]}